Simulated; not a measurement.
{"formula": "AmMoO5", "space_group": "P2_1/c", "property": "Bader charges", "method": {"name": "r²SCAN, with Bader's analysis of the density", "program": "our DFT code", "known_error": "In our tests on over 100 crystals, our DFT code's and VASP's mean charges of an element differed by 0.01 e in the median, and by about 0.3 e at most, in perchlorates, where our DFT code's match a calculation with all the electrons."}, "notes": ["Sites are numbered by element in the order of the structure's list, and are given only where an element's atoms differ by 0.05 e or more.", "A Bader charge is not an oxidation state: in a salt it's usually smaller, and in an alloy it also counts how the atoms share the space.", "Our own script averages the atoms' charges, and gives any maximum of the density on a bond between two like atoms of a non-metal or metalloid to those atoms.", "The values leave out spin–orbit coupling.", "The remaining notes are on the crystal's structure and ground state.", "Rough estimates, from structures that learned potentials relaxed, put some other structures of this formula higher, and DFT didn't calculate them.", "Nearly all the compounds of Am from which the hull is built are copies of like elements' compounds, so a missing competing phase is likelier than usual.", "A partly filled 5f shell has several states in r²SCAN, and a calculation can end in one that is up to 0.1 eV per atom above the lowest, with another gap and another ranking of the magnetic orders. In our tests against measurement, r²SCAN bound trivalent americium too weakly, by about 0.8 eV for each Am atom, and tetravalent by 0.4. So it can make americium divalent where it really isn't.", "r²SCAN puts the filled 5f levels of americium too high and the empty ones too low, so the real gap may be much wider than r²SCAN's, as it was by 1.5 to 2 eV in our tests of three dioxides.", "The ground state's two gaps alone don't show whether spin–orbit coupling has inverted the bands.", "With spin–orbit coupling a gap in r²SCAN is usually too narrow, unless the bands are inverted, so it needn't be nearer the real one than the gap without.", "r²SCAN can choose the wrong magnetic order, or give one to a crystal that really has none."], "caution": "The crystal's structure or ground state is in some doubt; see the notes after the results.", "structure": {"cell": {"a": 5.235, "b": 12.481, "c": 6.576, "beta": 112.29}, "sites": [["Am", "4e", 0.1235, 0.0581, 0.3121], ["Mo", "4e", 0.4046, 0.1407, 0.8609], ["O", "4e", 0.0022, 0.5932, 0.928], ["O", "4e", 0.2106, 0.06, 0.9839], ["O", "4e", 0.2812, 0.6548, 0.417], ["O", "4e", 0.2905, 0.2267, 0.2902], ["O", "4e", 0.4889, 0.5737, 0.8396]], "relaxed_in": "r²SCAN", "starting_structure": "a guess, made by putting other elements into another crystal's structure, with its cell estimated from like compounds, by learned potentials and a fit to DFT's volumes"}, "values": {"mean_charges_e": {"Am": 2.44, "Mo": 2.78, "O": -1.04}, "charges_of_unlike_sites_e": {"O1": -1.04, "O2": -1.1, "O3": -0.97, "O4": -1.02, "O5": -1.09}, "mean_basin_volumes_Å3": {"Am": 15.5, "Mo": 10.0, "O": 14.7}}, "ground_state": {"method": "r²SCAN", "program": "our DFT code", "energy_above_hull_meV_per_atom": 43, "magnetic_order": "ferromagnetic"}, "notes_on_the_results": {"notes": ["The remaining notes are on the crystal's structure and ground state.", "The ground state's moments on americium are the spins alone, without the orbital moments that spin–orbit coupling brings. The real moments on americium, and their order, may be quite different, or they may vanish."]}, "run_times": {"this_property": ["Our DFT code, r²SCAN single point with Bader charges (28 atoms, 96 k-points, spin-polarised): 95 s on 16 vCPUs (Intel Xeon)."]}}